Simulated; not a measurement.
{"formula": "K2BaSbF", "space_group": "P4/mmm", "property": "effective masses", "method": {"name": "r²SCAN+rVV10 without spin–orbit coupling or phonons, as the bare bands' conductivity masses, averaged over each edge's carriers at 300 K", "program": "The DFT code and BoltzTraP2 26.3.1", "known_error": "In our tests against HSE06 with spin–orbit coupling, r²SCAN's mean masses were 8% off for the electrons of 12 semiconductors and 13% off for the holes of nine, which were mostly too light."}, "notes": ["A carrier's mass is the harmonic mean over directions.", "The distance to the next band is the least at one k-point, among the states within 0.1 eV of the edge.", "Spin–orbit coupling on its heavy atoms can change the masses markedly.", "Spin–orbit coupling splits a degenerate valence top, and can make the holes' density-of-states mass lighter.", "The remaining notes are on the crystal's structure and ground state.", "Without spin–orbit coupling, a narrow gap in r²SCAN+rVV10 of a compound of Sb, Te, Hg or Tl can be too wide as well as too narrow.", "With spin–orbit coupling a gap in r²SCAN+rVV10 is usually too narrow, so it needn't be nearer the real one than the gap without."], "structure": {"cell": {"a": 5.177, "c": 5.556}, "sites": [["K", "2e", 0, 0.5, 0.5], ["Ba", "1a", 0, 0, 0], ["Sb", "1c", 0.5, 0.5, 0], ["F", "1b", 0, 0, 0.5]], "relaxed_in": "r²SCAN+rVV10", "starting_structure": "a calculated one from the Alexandria database"}, "values": {"electron_mass_mₑ": 0.26, "electron_masses_by_direction_mₑ": {"in the ab plane": 0.18, "along c": 1.2}, "electron_density_of_states_mass_mₑ": 0.32, "effective_density_of_conduction_states_at_300_K_per_cm3": 4.6e+18, "conduction_bottom_at": "Γ", "distance_to_the_next_conduction_band_eV": 0.79, "hole_mass_mₑ": 0.33, "hole_masses_by_direction_mₑ": {"in the ab plane": 0.23, "along c": 3.0}, "hole_density_of_states_mass_mₑ": 0.8, "effective_density_of_valence_states_at_300_K_per_cm3": 1.8e+19, "valence_top_at": "Γ", "distance_to_the_next_valence_band_eV": 0.0}, "ground_state": {"method": "r²SCAN+rVV10", "program": "dft", "energy_above_hull_meV_per_atom": 0, "magnetic_order": "none"}, "notes_on_the_results": {"notes": ["Two bands meet at the valence top, to within 5 meV."]}, "run_times": {"this_property": ["r²SCAN+rVV10 single point with band energies, 5 runs (5 atoms, 150 k-points): from 4 s (bands at 1 k-point) to 12 s (bands at 195 k-points) on 4 vCPUs (Intel Xeon), summing to 45 s.", "r²SCAN+rVV10 single point with band energies, 2 runs (5 atoms, 150 k-points, bands at 320 k-points): 8 to 10 s each on 16 vCPUs (Intel Xeon).", "BoltzTraP2, band interpolation and Boltzmann transport (5 atoms, 4 bands, 382 irreducible k-points): 14 s on 4 vCPUs (AMD EPYC).", "Together these used 8.7 vCPU-minutes."]}}